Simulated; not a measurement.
{"formula": "RhInSn2", "space_group": "Cmcm", "property": "relaxed structure and formation energy", "method": {"name": "r²SCAN", "program": "dft", "known_error": "On alloys and other crystals with few anions or none in our tests, it missed measured formation enthalpies by 0.05 eV per atom and volumes by 1.5% on average. Its competing phases and elements may have used any of our builds. Put on one zero, their energies agreed within 0.13 meV per atom in nine of ten, but about one magnetic run in fifty ended in another state."}, "notes": ["A learned potential took the relaxation's first steps, and DFT finished it. No distortion of lower symmetry was looked for, except any that an order of spins or orbitals brings, so the crystal may be unstable against one.", "The values with spin–orbit coupling rest on a further run, with no atom moved. All the others leave it out.", "The hull is built from a list of measured and predicted phases of these elements, in the same method. Most of those were relaxed by a learned potential and then loosely by DFT, which in a few left the potential's cell as it was.", "In our tests the cohesive energies of 22 transition metals missed by 0.4 eV per atom on average, and a compound carries its elements' errors in proportion.", "The states at the Fermi level are averaged over about 0.1 eV.", "The formation energy is relative to fcc Rh, tetragonal In and grey Sn.", "Our list of phases has no other structure of this formula, so none was compared.", "r²SCAN puts grey tin, the reference for Sn, about 0.1 eV per atom too far below white tin, the metal (against the real difference in Mehl et al., arXiv:2010.07168). So a metal's formation energy can be about 0.1 eV too high for each Sn atom, as our fit to measured intermetallics also finds, with a wide scatter. That changes its energy above the hull only where elemental Sn is a competing phase."], "values": {"formation_energy_eV_per_atom": -0.25, "energy_above_hull_meV_per_atom": 127, "cohesive_energy_eV_per_atom": 3.84, "band_gap_eV": 0.0, "states_at_fermi_level_per_eV_per_atom": 0.36, "unenhanced_sommerfeld_coefficient_mJ_per_K2_per_mol_of_atoms": 0.86, "density_g_per_cm3": 8.78, "volume_Å3_per_atom": 21.52, "magnetic_order": "none", "formation_energy_with_spin_orbit_eV_per_atom": -0.247, "band_gap_with_spin_orbit_eV": 0.0, "states_at_fermi_level_with_spin_orbit_per_eV_per_atom": 0.36, "dimensions_of_bonding": 3, "is_polar": false, "nearest_neighbours_Å": {"Rh–In": 2.78, "Rh–Sn": 2.79}, "neighbours": {"Rh": "3 In (1 at 2.78 and 2 at 2.93 Å) and 6 Sn (4 at 2.79 and 2 at 2.89 Å)", "In": "3 Rh (1 at 2.78 and 2 at 2.93 Å) and 10 Sn (2 at 3.25, 4 at 3.36 and 4 at 3.41 Å)", "Sn": "3 Rh (2 at 2.79 and 1 at 2.89 Å), 3 Sn (1 at 2.91 and 2 at 3.04 Å) and 5 In (1 at 3.25, 2 at 3.36 and 2 at 3.41 Å)"}, "lowest_mixture_of_other_formulas": [{"formula": "Rh3In3Sn4", "space_group": "Im-3m", "share_of_atoms": 0.833, "formation_energy_eV_per_atom": -0.452, "structure_is_from": "our own calculations"}, {"formula": "Sn", "share_of_atoms": 0.167}], "energy_above_that_mixture_meV_per_atom": 127}, "structure": {"cell": {"a": 4.161, "b": 9.692, "c": 8.537}, "sites": [["Rh", "4c", 0, 0.2152, 0.25], ["In", "4c", 0, 0.9284, 0.25], ["Sn", "8f", 0, 0.356, 0.5485]], "relaxed_in": "r²SCAN", "before_relaxation": {"source": "a calculated one from the Alexandria database", "space_group": "Cmcm", "cell": {"a": 4.17, "b": 9.857, "c": 8.594}, "sites": [["Rh", "4c", 0, 0.2162, 0.25], ["In", "4c", 0, 0.9294, 0.25], ["Sn", "8f", 0, 0.3567, 0.5483]]}}, "notes_on_the_results": {"notes": ["No lower state came from starting with parallel or opposed spins."]}, "run_times": {"relaxation_and_ground_state": ["The learned potential PET-MAD, first guess at the structure, which DFT may not use (8 atoms): 14 s on 4 vCPUs (AMD EPYC).", "r²SCAN single point, 6 runs (8 atoms): from 10 s (192 k-points, light settings) to 24 s (192 k-points, spin-polarised, light settings) on 4 vCPUs (AMD EPYC), summing to 1.8 min.", "r²SCAN single point, 4 runs (16 atoms, 96 k-points, spin-polarised, light settings): 10 to 13 s each on 16 vCPUs (AMD EPYC), summing to 47 s.", "r²SCAN relaxation, 2 runs (8 atoms): 12 s (240 k-points, 6 steps) and 16 s (576 k-points, 5 steps) on 16 vCPUs (AMD EPYC).", "r²SCAN single point with band energies (8 atoms, 240 k-points, bands at 242 k-points): 15 s on 16 vCPUs (AMD EPYC).", "r²SCAN single point with density of states (8 atoms, 108 k-points, 864-point k-mesh for the density of states): 22 s on 4 vCPUs (AMD EPYC).", "r²SCAN+SOC single point with density of states (8 atoms, 108 k-points, 864-point k-mesh for the density of states): 23 s on 16 vCPUs (AMD EPYC).", "Together these used 40 vCPU-minutes."]}}